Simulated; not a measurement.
{"title": "B in place of C, by its depth in H-covered 4H-SiC(000-1)", "sort": "surface segregation", "process": "epitaxy on 4H-SiC from the vapour, or its doping, pretreatment or contamination", "equation": "B (deep) + C (shallow) → B (shallow) + C (deep)", "surface": "H-covered 4H-SiC(000-1): the face that ends in C. Each dangling bond bears H.", "series": [{"series": "surface segregation, as its sublattice changes (dopant: B; crystal: 4H-SiC; face: (000-1); cover: H)", "what_changes": "its sublattice", "here": "C sites"}, {"series": "surface segregation, as the dopant changes (its sublattice: C sites; crystal: 4H-SiC; face: (000-1); cover: H)", "what_changes": "the dopant", "here": "B"}, {"series": "surface segregation, as the face changes (dopant: B; its sublattice: C sites; crystal: 4H-SiC; cover: H)", "what_changes": "the face", "here": "(000-1)"}], "method": {"slab": "The slab has 10 atomic layers, and was built at the bulk's r²SCAN+rVV10 lattice constants. Its lowest two layers are held, as is the underside's ending of H. The top's reconstruction and cover were chosen, and weren't tested against others. The dopant was relaxed from the lattice's sites, and from those with four neighbours in the lattice also with one bond stretched. No other form, such as an interstitial, was searched for. For this record DFT relaxed all but the 36 held atoms of the slab's 144 (BSi₆₀C₅₉H₂₄), in a periodic cell of 10.65 by 10.65 Å at 120° (0.98 nm²) that is 25 Å high.", "dft": "Plane-wave PAW DFT in our DFT code, with a cutoff of 510 eV (around which the plane waves fade out), a 2×2 mesh of k-points shifted from Γ by 0.5 and 0.5 of a step, Gaussian smearing of 0.02 eV and a dipole correction. Each gas is one molecule in a box, at the same cutoff. Structures were converged on r²SCAN+rVV10's own forces, to 0.03 eV/Å unless a doubt says otherwise, by our optimiser, in which a learned potential only chooses the next point. Each energy is then a single point with a search for lower electronic states, magnetic ones included. The values in HSE06-D3(BJ), rev-vdW-DF2, RPBE and ωB97M-V are such single points on r²SCAN+rVV10's structures, and not those methods' own minima or saddles. RPBE has no dispersion term, so can put a state that dispersion binds, as it does a large adsorbed molecule, far too high.", "search": "Each slab was relaxed by DFT from the built lattice, with no search for rebuilt forms, so a lower form may exist."}, "known_errors": ["This sort of step missed our check against measurements. Against 6 measured segregation enthalpies on Si(001) and Ge(001), r²SCAN+rVV10 was off by 0.29 eV on average (53% of their mean size), and too low in 4. On the same structures the error was 0.30 eV (53%) in HSE06-D3(BJ), 0.26 eV (47%) in rev-vdW-DF2, 0.28 eV (51%) in RPBE. Of 9 differences over 0.3 eV between those cases, r²SCAN+rVV10 had the right sign in 8, and was off by 0.39 eV (72%) on average. The references are all one laboratory's, from growth that may not have reached equilibrium, and no compound was checked.", "On our structures, mostly of non-metals, VASP's single points repeated 133 of r²SCAN+rVV10's barriers to 0.008 eV on average (1% of their mean size), and 159 reaction energies to 0.012 eV (1%). A finer k-mesh moved such values by under 0.01 eV on average (under 1%), and by 0.17 eV at most.", "Segregation energies can depend more on the k-mesh than that average, where the dopant gives a carrier. A dopant can also give its carrier to the surface's own states, and its energy then needn't have levelled off by the deep reference's layer.", "Energies are electronic ones, extrapolated to no smearing, with no zero-point, thermal or entropy terms and no spin–orbit coupling. They hold for this slab and coverage, and the slab's size wasn't varied for this case."], "values": [{"quantity": "segregation energy to the top atomic layer", "definition": "The neutral slab's energy with the B atom there, less that with it in the fifth atomic layer, so it's negative where the shallower site is favoured. There is one B atom to 98 Å² of the face, so neither state is the dilute bulk's. The polytype's hexagonal and cubic sites alternate with depth, so a value may include their difference. In a covered site the B atom starts bonded to that site's H.", "eV": {"r²SCAN+rVV10": -0.32, "HSE06-D3(BJ)": -0.36, "rev-vdW-DF2": -0.24, "RPBE": -0.2}, "agreement": "The slab's 3 methods with dispersion agree on the sign, and span 0.12 eV, or 38% of r²SCAN+rVV10's value. RPBE, without dispersion, has the same sign as r²SCAN+rVV10."}, {"quantity": "segregation energy to the third atomic layer", "definition": "As for the value before, at this site.", "eV": {"r²SCAN+rVV10": -0.03, "HSE06-D3(BJ)": -0.06, "rev-vdW-DF2": -0.02, "RPBE": -0.02}, "agreement": "The slab's 3 methods with dispersion agree on the sign, and span 0.04 eV."}, {"quantity": "segregation energy to the top atomic layer, with that site's H gone to the gas as ½ H₂", "definition": "The energy of the slab with a bare B atom in its top layer and of half a H₂ molecule, less that of the wholly covered slab with the B atom in the fifth atomic layer.", "eV": {"r²SCAN+rVV10": 0.74, "HSE06-D3(BJ)": 0.56, "rev-vdW-DF2": 0.79, "RPBE": 0.8}, "agreement": "The slab's 3 methods with dispersion agree on the sign, and span 0.23 eV, or 31% of r²SCAN+rVV10's value. RPBE, without dispersion, has the same sign as r²SCAN+rVV10."}], "states": {"about": "All of these are r²SCAN+rVV10's, unless a key names another method. An atom's number is its place in the cell, and a bonded neighbour is any atom within about 1.3 times the sum of the covalent radii, which at a saddle can be a mere contact. Atoms' moments are Hirshfeld's. A slab's gap and edges are those of the whole thin slab at its k-points, surface states and underside included, so they aren't the material's own. Those points omit Γ, so they can overstate even the slab's gap, and serve only to compare states. Where a molecule has no bound empty level, its LUMO is a state of its box. The dipole is the whole cell's, and is positive where its positive end is on top.", "each": [{"state": "B in the top atomic layer", "formula": "BSi₆₀C₅₉H₂₄", "forms_relaxed_by_dft": 1, "bonded_neighbours_Å": {"B6": "H143 1.21, Si17 1.95, Si20 1.99, Si16 2.03"}, "bader_charges_e": {"B6": -1.26}, "moments_muB": {"cell": 1.0, "B6": 0.26, "Si16": 0.13}, "gap_eV": {"r²SCAN+rVV10": 0.52, "HSE06-D3(BJ)": 1.02}, "band_edges_from_the_vacuum_eV": {"r²SCAN+rVV10": {"highest_filled": -4.3, "lowest_empty": -3.78}, "HSE06-D3(BJ)": {"highest_filled": -4.68, "lowest_empty": -3.66}}, "dipole_e_Å": 0.96, "positions_Å": "B6 3.51 3.10 18.40; Si16 4.47 1.53 17.55; Si17 1.73 3.05 17.59; Si20 4.50 4.61 17.57; H143 3.53 3.11 19.60"}, {"state": "B in the third atomic layer", "formula": "BSi₆₀C₅₉H₂₄", "forms_relaxed_by_dft": 2, "bonded_neighbours_Å": {"B28": "Si40 1.93, Si16 1.96, Si37 1.96, Si42 1.99"}, "bader_charges_e": {"B28": -2.56}, "moments_muB": {"cell": 1.0, "B28": 0.21}, "gap_eV": {"r²SCAN+rVV10": 0.34, "HSE06-D3(BJ)": 0.81}, "band_edges_from_the_vacuum_eV": {"r²SCAN+rVV10": {"highest_filled": -4.07, "lowest_empty": -3.73}, "HSE06-D3(BJ)": {"highest_filled": -4.46, "lowest_empty": -3.65}}, "dipole_e_Å": 1.06, "positions_Å": "Si16 4.45 1.53 17.71; B28 4.47 1.52 15.76; Si37 3.49 -0.01 15.02; Si40 6.26 1.56 15.03; Si42 3.51 3.09 15.01"}, {"state": "B in the fifth atomic layer", "formula": "BSi₆₀C₅₉H₂₄", "forms_relaxed_by_dft": 2, "bonded_neighbours_Å": {"B54": "Si42 1.92, Si68 1.92, Si63 1.95, Si66 1.98"}, "bader_charges_e": {"B54": -2.62}, "moments_muB": {"cell": 1.0, "B54": 0.19}, "gap_eV": {"r²SCAN+rVV10": 0.26, "HSE06-D3(BJ)": 0.71}, "band_edges_from_the_vacuum_eV": {"r²SCAN+rVV10": {"highest_filled": -4.02, "lowest_empty": -3.76}, "HSE06-D3(BJ)": {"highest_filled": -4.42, "lowest_empty": -3.7}}, "dipole_e_Å": 1.07, "positions_Å": "Si42 3.55 3.07 15.11; B54 3.52 3.09 13.19; Si63 2.67 1.48 12.50; Si66 5.37 3.05 12.49; Si68 2.65 4.66 12.51"}, {"state": "B in the top atomic layer, without that site's H", "formula": "BSi₆₀C₅₉H₂₃", "forms_relaxed_by_dft": 1, "bonded_neighbours_Å": {"B6": "Si20 1.91, Si16 1.91, Si17 1.91"}, "bader_charges_e": {"B6": -2.04}, "gap_eV": {"r²SCAN+rVV10": 1.5, "HSE06-D3(BJ)": 2.18}, "band_edges_from_the_vacuum_eV": {"r²SCAN+rVV10": {"highest_filled": -4.07, "lowest_empty": -2.57}, "HSE06-D3(BJ)": {"highest_filled": -4.44, "lowest_empty": -2.26}}, "dipole_e_Å": 1.1, "positions_Å": "B6 3.55 3.07 17.97; Si16 4.49 1.45 17.58; Si17 1.68 3.07 17.58; Si20 4.49 4.70 17.58"}, {"state": "H₂ in the gas", "formula": "H₂", "bonded_neighbours_Å": {"H1": "H2 0.74"}, "bader_charges_e": {"H1": 0.0}, "homo_lumo_gap_eV": {"r²SCAN+rVV10": 10.91, "HSE06-D3(BJ)": 11.48}}]}, "run_times": ["r²SCAN+rVV10 relaxation in our DFT code, with the learned potential PET-MAD choosing the steps, 6 runs (143 to 144 atoms): 72 to 1,386 s each on 16 vCPUs (AMD EPYC, Intel Xeon).", "r²SCAN+rVV10 single point in our DFT code, with a search for lower electronic states, 6 runs (143 to 144 atoms): 86 to 182 s each on 16 vCPUs (AMD EPYC, Intel Xeon).", "r²SCAN+rVV10 relaxation of a molecule in our DFT code, with the learned potential PET-MAD choosing the steps (2 atoms): 15 s on 8 vCPUs (AMD EPYC).", "r²SCAN+rVV10 single point of a molecule in our DFT code, with a search for lower electronic states (2 atoms): 18 s on 8 vCPUs (AMD EPYC).", "rev-vdW-DF2 single point in our DFT code, with a search for lower electronic states, 4 runs (143 to 144 atoms): 40 to 82 s each on 16 vCPUs (AMD EPYC).", "RPBE single point in our DFT code, with a search for lower electronic states, 4 runs (143 to 144 atoms): 34 to 84 s each on 16 vCPUs (AMD EPYC, Intel Xeon).", "HSE06-D3(BJ) single point in our DFT code, with a search for lower electronic states, 4 runs (143 to 144 atoms): 16 to 19 s each on one H200.", "ωB97M-V single point in our DFT code, with a search for lower electronic states (143 atoms): 33 s on one H200.", "rev-vdW-DF2 single point of a molecule in our DFT code, with a search for lower electronic states (2 atoms): 9 s on 8 vCPUs (AMD EPYC).", "RPBE single point of a molecule in our DFT code, with a search for lower electronic states (2 atoms): 6 s on 8 vCPUs (AMD EPYC).", "HSE06-D3(BJ) single point of a molecule in our DFT code, with a search for lower electronic states (2 atoms): 9 s on 8 vCPUs (AMD EPYC).", "ωB97M-V single point of a molecule in our DFT code, with a search for lower electronic states (2 atoms): 22 s on 8 vCPUs (AMD EPYC)."]}